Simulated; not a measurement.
{"formula": "Ag2Nb4O11", "space_group": "R3c", "property": "refractive index and optical absorption", "method": {"name": "r²SCAN by independent particles, moved to HSE06's gap, without excitons, local fields, phonons or spin–orbit coupling", "program": "dft", "known_error": "In our tests on 54 crystals with direct gaps over 1.2 eV, it missed the refractive index measured below the gap by 3% on average, while Abbe numbers were about a quarter too high, and absorption near the edge was often only half the measured."}, "notes": ["The onsets share the error of HSE06's gap. In our tests on 25 oxides of early transition metals to which it gave 2 to 4 eV, HSE06 missed the measured gap, mostly an edge of absorption, by 0.4 eV on average, and was usually too wide.", "Coordinates of k are in the reciprocal axes of the conventional cell.", "The remaining notes are on the crystal's structure and ground state.", "A measured crystal that otherwise matches it is reported with a distortion to a lower symmetry, which the calculated one lacks.", "r²SCAN puts Cu's and Ag's filled d levels too high, so such a compound's gap is typically 0.8 to 1.5 eV too narrow, and can close."], "caution": "Some of these results are doubtful; see the notes after them.", "structure": {"cell": {"a": 6.208, "c": 37.245}, "sites": [["Ag", "6a", 0, 0, 0], ["Ag", "6a", 0, 0, 0.1585], ["Nb", "6a", 0, 0, 0.3272], ["Nb", "18b", 0.0038, 0.3663, 0.0795], ["O", "6a", 0, 0, 0.2405], ["O", "6a", 0, 0, 0.4263], ["O", "18b", 0.0356, 0.2772, 0.3634], ["O", "18b", 0.0833, 0.3878, 0.4685], ["O", "18b", 0.0856, 0.4176, 0.2484]], "relaxed_in": "r²SCAN", "starting_structure": "a calculated one from the Materials Project"}, "values": {"refractive_index_at_long_wavelengths": 2.34, "electronic_permittivity": 5.47, "refractive_index_at_589_nm": 2.43, "refractive_index_at_589_nm_by_polarisation": {"across c": 2.41, "along c": 2.49}, "birefringence_at_long_wavelengths": 0.059, "birefringence_at_589_nm": 0.081, "abbe_number": 19, "onset_of_direct_absorption_at_1_per_μm_eV": 3.88, "onset_above_band_gap_eV": 0.05, "onset_of_direct_absorption_at_10_per_μm_eV": 4.0, "direct_absorption_at_589_nm_per_μm": 0, "efficiency_of_an_ideal_solar_cell_0.5_μm_thick_by_direct_absorption_percent": 0.1}, "ground_state": {"method": "r²SCAN", "program": "dft", "energy_above_hull_meV_per_atom": 5, "magnetic_order": "none"}, "notes_on_the_results": {"notes": ["Every transition is moved up by 1.12 eV, which makes the least direct gap 3.85 eV, as in HSE06. That is also its band gap, to within 0.02 eV.", "The transition across r²SCAN's least direct gap, at a point near k = (0.2, 0.2, 0), is weak: its Kane energy 2|p|²/m is 0.06 eV, as a mean over polarisations (0.01 across c and 0.17 along c). The first transition at that point whose mean Kane energy is 1 eV or more lies 1.79 eV higher.", "Some polarisation reaches 1 per μm at 3.85 eV, and at 3.95 eV all of them do, a spread of 0.10 eV. By axis, it is first reached at 3.95 eV across c and 3.85 eV along c.", "Up to 11 eV, the mean ε₂, smoothed by 0.1 eV, has peaks of 7.4 at 6.0 eV and 5.1 at 8.8 eV.", "Spin–orbit coupling, which is left out, narrows the band gap by 0.08 eV, and may move the onsets by as much."]}, "run_times": {"this_property": ["HSE06 single point with band energies (34 atoms, 32 k-points, bands at 2 k-points): 1.8 min on 16 vCPUs (AMD EPYC).", "r²SCAN single point with independent-particle optics (34 atoms, 49 k-points, 289 bands, k·p interpolation between the k-points): 3.0 min on 4 vCPUs (AMD EPYC).", "r²SCAN single point with independent-particle optics (34 atoms, 49 k-points, 1 k-point for the optics, 91 empty bands): 57 s on 4 vCPUs (AMD EPYC).", "Together these used 44 vCPU-minutes."]}}